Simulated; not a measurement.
{"formula": "FeGe", "space_group": "P6/mmm", "property": "relaxed structure and ground state", "method": {"name": "r²SCAN0", "program": "dft", "in_general": "The crystal is relaxed with density functional theory in a plane-wave PAW code, using r²SCAN0, a hybrid of r²SCAN with a quarter of exact exchange, with spin. DFT starts from a learned potential's guess (PET-MAD or PET-OMat) where that lies near the starting structure, and from the starting structure too where the guess goes far. A few collinear magnetic orders are tried wherever a moment survives, and the relaxation keeps the starting symmetry unless such an order lowers it. All this is at 0 K, for perfectly ordered crystals, without zero-point energy, spin–orbit coupling, a Hubbard U or long-range dispersion forces. Here r²SCAN relaxes each crystal first and searches its magnetic orders. r²SCAN0 then relaxes it again on a coarser k-mesh, and its energy is corrected to the usual mesh by the change that r²SCAN shows between the two. In HSE06, where we tested it, that leaves an error of about 2 meV per atom in an insulator, and up to 20 in a metal. Where both functionals give a crystal no moments and a gap of over 0.15 eV, and r²SCAN shows that the coarser mesh displaces its structure, that is corrected in the same way.", "caveats": ["In a magnetic alloy or element, r²SCAN0 has several states of the d orbitals, and one of lower symmetry may lie below this one. In our tests in HSE06 one did in four of eight such metals, by 0.04 to 0.21 eV per atom. Opposed spins can themselves lower the symmetry and reach such a state, so the difference between the two orders may be off by as much."]}, "notes": ["In a magnetic alloy or element, r²SCAN0 has several states of the d orbitals, and one of lower symmetry may lie below this one. In our tests in HSE06 one did in four of eight such metals, by 0.04 to 0.21 eV per atom. Opposed spins can themselves lower the symmetry and reach such a state, so the difference between the two orders may be off by as much.", "r²SCAN0 began from r²SCAN's result, and ran on a coarser k-mesh. Its energy is corrected to the usual mesh by the change that r²SCAN shows between the two, which in a metal leaves it uncertain by 5 to 20 meV per atom."], "structure": {"cell": {"a": 5.082, "c": 4.208}, "sites": [["Fe", "3f", 0.5, 0, 0], ["Ge", "1a", 0, 0, 0], ["Ge", "2d", "1/3", "2/3", 0.5]], "relaxed_in": "r²SCAN0", "starting_structure": "a calculated one from the Materials Project", "before_relaxation": {"space_group": "P6/mmm", "cell": {"a": 4.998, "c": 4.116}, "sites": [["Fe", "3f", 0.5, 0, 0], ["Ge", "1a", 0, 0, 0], ["Ge", "2d", "1/3", "2/3", 0.5]]}}, "values": {"volume_Å3_per_atom": 15.68, "density_g_per_cm3": 6.8, "formation_energy_eV_per_atom": 0.056, "band_gap_eV": 0.0, "magnetic_order": "ferromagnetic", "net_spin_moment_μB_per_formula_unit": 2.8, "largest_atomic_spin_moment_μB": 3.05}, "notes_on_the_results": {"notes": ["Relaxed FeGe: space group P6/mmm, 6 atoms in the primitive cell, 15.68 Å³ per atom, 6.80 g/cm³", "Neighbours: Fe has 4 Fe at 2.54 Å and 6 Ge (2 at 2.54 and 4 at 2.56 Å). Ge1 has 6 Fe at 2.54 Å. Ge2 has 6 Fe at 2.56 Å and 3 Ge at 2.93 Å.", "Formation energy: 0.056 eV per atom, from ferromagnetic bcc Fe (space group Im-3m) and Ge (space group Fd-3m).", "Magnetism: ferromagnetic, with a net moment of 2.80 μB per formula unit (μ₀M = 1.039 T). The moments within atomic spheres, whose radii are about 0.4 of each atom's shortest bond and so grow with it, are Fe 3.05, Ge1 −0.17, Ge2 −0.05 μB. r²SCAN searched the magnetic orders from nine collinear starts, and its best with opposed spins was then relaxed in r²SCAN0 too. In r²SCAN0 that lies 68 meV per Fe above parallel spins, give or take 40 on these k-meshes. In r²SCAN itself, the best order with opposed spins lies 0.7 meV per Fe below parallel spins.", "r²SCAN had relaxed the crystal to 14.67 Å³ per atom.", "Band gap (r²SCAN0): none, so it is a metal."]}, "run_times": {"this_calculation": ["r²SCAN single point, 15 runs: from 4 s (6 atoms, 441 k-points, light settings) to 26 s (12 atoms, 216 k-points, spin-polarised, light settings) on 4 vCPUs, summing to 3.0 min.", "r²SCAN single point, 4 runs (12 atoms, spin-polarised): from 9 s (245 k-points, light settings) to 12 s (600 k-points) on 16 vCPUs, summing to 41 s.", "r²SCAN relaxation, 3 runs (spin-polarised, 7 steps): from 10 s (6 atoms, 576 k-points) to 28 s (12 atoms, 256 k-points) on 16 vCPUs (AMD EPYC), summing to 53 s.", "r²SCAN relaxation, 2 runs (12 atoms, spin-polarised): 39 s (320 k-points, 6 steps) and 1.7 min (256 k-points, 7 steps) on 4 vCPUs (Intel Xeon).", "r²SCAN0 single point, 6 runs (spin-polarised): from 2.3 min (6 atoms, 150 k-points) to 9.4 min (12 atoms, 75 k-points) on 16 vCPUs, summing to 29 min.", "r²SCAN0 relaxation, 2 runs (spin-polarised, 5 steps): 6.5 min (6 atoms, 150 k-points) and 11 min (12 atoms, 75 k-points) on 16 vCPUs.", "Together these used 13 vCPU-hours."]}}